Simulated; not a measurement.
{"property": "core-level binding energies and their shifts (XPS)", "surface": "α-cristobalite SiO₂(101) with 4.9 Si–CH₃ per nm²", "species": "ClF3 (chlorine trifluoride), after a reaction on the surface. It is split into ClF (with no bond to the surface), CH3F (with CH3 from the slab, with no bond to the surface) and F (bonded to the surface's Si). Within the adsorbate 2 Cl–F bonds opened. Within the slab 1 Si–C bond opened.", "structure_from": "r²SCAN+rVV10 in our DFT code relaxed it, after a search with a learned potential. That search was for the whole adsorbate and met this product on the way, so other products may lie lower, and the barrier to it wasn't calculated. In that functional it lies at -4.85 eV from the clean slab and the free adsorbate.", "series": ["Core levels of the products of the adsorption of fluorinating gases on α-cristobalite SiO₂(101) with 4.9 Si–CH₃ per nm², changing the gas", "Core levels of the products of the adsorption of the compounds MF3 on α-cristobalite SiO₂(101) with 4.9 Si–CH₃ per nm², changing the central atom M", "Core levels of the products of the adsorption of ClF3 on α-cristobalite SiO₂(101), changing how the surface is ended"], "slab": "The slab was cut from the bulk crystal, with two sheets of tetrahedra. Its lowest layers are held at the bulk's places, and their cut bonds are capped with H. Its top was annealed with the learned potential PET-MAD-S 1.6, and r²SCAN+rVV10 then chose among several forms. Here its cell has 56 O, 32 Si, 32 H, 8 C, Cl and 3 F in all, on 1.63 nm², which makes 0.61 of the added species per nm².", "definition": "A binding energy is the energy that takes one electron out of that atom's core shell, with the other electrons relaxed and the nuclei held, as in the main line of an X-ray photoelectron spectrum (XPS). It counts from the clean face's vacuum level, with the substrate's own lines held where they are on the clean face, as spectra are aligned in practice. A measured spectrum counts from the sample's Fermi level, and so lies several eV lower, so it's the distances between the lines here, the substrate's included, that compare with one. A shift is this line less the other, so that a positive one is a higher binding energy. Its initial-state part is the change in the depth of the shell's Kohn–Sham level without a hole, and its final-state part is the rest, which is negative where the hole is better screened. Satellites, multiplets and vibrations are left out.", "method": "Plane-wave PAW DFT in VASP 6.6.1, in r²SCAN, HSE06 and PBEsol, all on that one structure, with a cutoff of 450 eV, real-space projectors, Gaussian smearing of 0.05 eV, the Γ point, and the Coulomb kernel cut off across the vacuum. The PAW files are O, Si_GW, H, C, Cl_GW and F. Each energy is the difference of two self-consistent total energies, with and without the hole (ΔSCF). The hole is spherical and has no spin, and the rest of the core is frozen. The runs have no spin. The electron leaves the slab. Our own classical correction turns the thin slab, with a hole in every cell, into a thick solid with one hole. It treats the hole as a charge in a layered dielectric (after Komsa and Pasquarello, Phys. Rev. Lett. 110, 095505, 2013), whose permittivity is the slab's own answer to a field in r²SCAN. With a hole the bands' fillings are held, with few or no empty bands, so VASP's warnings of too few bands and of their order are expected. The energy is minimised until a step gains under 3 meV, or for at most 16 steps (twice, if those still gain over 30), in PBEsol from the ground state's orbitals, and then in each other functional from the last one's. That aims at the state which grows out of the ground state, though where the hole pulls an empty level down, electrons can drift into it. Charges are Bader's, from critic2, and count the hole's own. They're only a rough guide to a shift, since a hole makes its atom's basin swell, and the border between two atoms of one element moves easily. So a species' gain of Bader electrons overstates what the hole draws from the slab, most of all where its atom is bonded to the surface. A bond here is a distance within about 0.4 Å of the sum of two covalent radii.", "scale": "The calculation gives only differences, so each functional is made to match one measured line of each element, which no shift depends on: F 1s at 694.31 eV in HF gas (as given by Beach, 1985); Cl 2p3/2 at 207.39 eV in HCl gas (as given by Beach, 1985); Si 2p3/2 at 107.1 eV in SiH4 gas (our estimate from the 107.3 eV that Ozaki et al., 2016 give for Si 2p, which we take for the doublet's centre); C 1s at 290.84 eV in CH4 gas (as given by Wang and Chong, 2025); O 1s at 539.9 eV in H2O gas (as given by Ozaki et al., 2016).", "known_errors": "Our lab check was on OH, water and small molecules on oxides, half of them on TiO₂. r²SCAN missed 14 measured shifts between two lines of one element in one sample by 0.30 eV on average, or 11% of their mean size (HSE06 by 0.31 eV and PBEsol by 0.29 eV), and by 1.1 at most, and had the right sign in 14 of the 14 of 0.2 eV or more. It missed 4 distances between lines of unlike elements by 0.34 eV on average, or 0.16% (HSE06 by 0.26 eV and PBEsol by 0.53 eV), and by 0.5 at most. That met our own marks. It had no case like this one, with such a species on this sort of substrate, so these values' errors may be larger. On the molecules by which we chose the PAW files, r²SCAN's shifts differed on average from those of all-electron PySCF, whose whole core relaxes, by 0.03 eV for F (3%; 8 molecules; 0.01 eV in the final-state part alone), 0.09 eV for Cl (3%; 7 molecules; 0.03 eV in the final-state part alone), 0.18 eV for Si (7%; 6 molecules; 0.11 eV in the final-state part alone), 0.05 eV for C (1%; 10 molecules; 0.03 eV in the final-state part alone) and 0.03 eV for O (2%; 8 molecules; 0.05 eV in the final-state part alone). In tests on a few insulators and semiconductors, a line moved by 0.03 eV on average and 0.16 at most with the holes twice as far apart, at the same coverage (21 holes, in PBEsol); by 0.03 eV on average and 0.10 at most with a thicker slab (9 holes, in PBEsol); by 0.01 eV on average and 0.08 at most with a finer k-mesh (15 holes, in PBEsol); by 0.03 eV on average and 0.13 at most with a cutoff of 600 eV and exact projectors (9 holes, in r²SCAN). Between our thin slabs of one compound, the distance of the substrate's own lines from each other varies by up to about 0.4 eV (0.7 in SrTiO₃). No shift of a surface species from a free molecule was checked against measurements, and such a one also has the error of the face's vacuum level. The lines are for this coverage, and include the field of the species in the other cells. In three PBEsol tests outside metals, a quarter of the coverage moved a line by 0.14 to 0.37 eV, or 14 to 27% of the species' change to the vacuum level. A line also depends on its structure: bonds 0.02 Å shorter moved one molecule's Hf 4f by 0.22 eV.", "substrate": {"about": "Its own lines are of a hole on one atom near the clean slab's middle, which is only 4 Å under its outermost atoms, moved by their initial-state shifts to the mean of that element's atoms there.", "binding_energy_eV": {"Si 2p3/2": {"r²SCAN": 107.46, "HSE06": 107.46, "PBEsol": 107.22}, "O 1s": {"r²SCAN": 536.82, "HSE06": 536.75, "PBEsol": 536.8}}, "electronic_permittivity_in_the_slab's_middle_in_r²SCAN": 2.2, "change_of_the_vacuum_level_from_the_clean_face's_in_r²SCAN_eV": 0.39}, "lines": [{"line": "F 1s", "atom": "F1", "which_is": "F, bonded to Si of the surface", "atoms_like_it_with_itself": 1, "bond_lengths_ang": {"surface Si": [1.61]}, "height_over_the_clean_face's_outermost_heavy_atom_ang": -0.8, "binding_energy_eV": {"r²SCAN": 691.83, "HSE06": 691.75, "PBEsol": 691.74}, "shifts": [{"from": "free ClF3's F bonded to Cl (the mean of 3 such atoms, at 693.16 eV in r²SCAN, which lie from 692.35 to 694.77)", "eV": {"r²SCAN": -1.33, "HSE06": -1.36, "PBEsol": -1.43}, "initial-state_part_in_r²SCAN_eV": -1.16, "final-state_part_in_r²SCAN_eV": -0.17}], "in_r²SCAN": {"bader_charge_without_and_with_the_hole_e": [-0.84, -0.03], "species'_gain_of_bader_electrons_with_the_hole": 0.14, "correction_for_the_hole's_images_already_included_eV": 2.0}}, {"line": "Cl 2p3/2", "atom": "Cl2", "which_is": "Cl in ClF (which has no bond to the surface), bonded to F", "atoms_like_it_with_itself": 1, "bond_lengths_ang": {"F": [1.64]}, "height_over_the_clean_face's_outermost_heavy_atom_ang": 0.9, "binding_energy_eV": {"r²SCAN": null, "HSE06": null, "PBEsol": null}}, {"line": "F 1s", "atom": "F3", "which_is": "F, bonded to C of the surface", "atoms_like_it_with_itself": 1, "bond_lengths_ang": {"surface C": [1.39]}, "height_over_the_clean_face's_outermost_heavy_atom_ang": 1.2, "binding_energy_eV": {"r²SCAN": 691.44, "HSE06": 691.41, "PBEsol": 691.49}, "shifts": [{"from": "free ClF3's F bonded to Cl (the mean of 3 such atoms, at 693.16 eV in r²SCAN, which lie from 692.35 to 694.77)", "eV": {"r²SCAN": -1.72, "HSE06": -1.71, "PBEsol": -1.69}, "initial-state_part_in_r²SCAN_eV": -2.03, "final-state_part_in_r²SCAN_eV": 0.31}], "in_r²SCAN": {"bader_charge_without_and_with_the_hole_e": [-0.68, 0.07], "species'_gain_of_bader_electrons_with_the_hole": 0.25, "correction_for_the_hole's_images_already_included_eV": 2.19}}, {"line": "F 1s", "atom": "F4", "which_is": "F in ClF (which has no bond to the surface), bonded to Cl", "atoms_like_it_with_itself": 1, "bond_lengths_ang": {"Cl": [1.64]}, "height_over_the_clean_face's_outermost_heavy_atom_ang": 2.0, "rerun": "So r²SCAN and HSE06 were run again from r²SCAN's own ground state, which stops sooner, with less of that transfer, and those are the values here. Where a transfer is real, the first value may be the better one. PBEsol's correction for the images takes the new dipole too. At first r²SCAN gave 691.70 eV.", "doubt": "Its energy was slow to settle, probably as electrons drifted into a level that the hole pulls down. So every functional's value may include some or all of that transfer, and a measured line may be split, or lie higher. ", "binding_energy_eV": {"r²SCAN": 692.15, "HSE06": 692.12, "PBEsol": 691.97}, "shifts": [{"from": "free ClF3's F bonded to Cl (the mean of 3 such atoms, at 693.16 eV in r²SCAN, which lie from 692.35 to 694.77)", "eV": {"r²SCAN": -1.01, "HSE06": -1.0, "PBEsol": -1.2}, "initial-state_part_in_r²SCAN_eV": -0.27, "final-state_part_in_r²SCAN_eV": -0.74}], "in_r²SCAN": {"bader_charge_without_and_with_the_hole_e": [-0.42, 0.14], "species'_gain_of_bader_electrons_with_the_hole": 0.24, "correction_for_the_hole's_images_already_included_eV": 2.13}}, {"line": "Si 2p3/2", "atom": "Si5", "which_is": "surface Si bonded to 3 O, and to F of the species", "atoms_like_it_with_itself": 1, "bond_lengths_ang": {"O": [1.6, 1.6, 1.6], "species F": [1.61]}, "height_over_the_clean_face's_outermost_heavy_atom_ang": -2.3, "binding_energy_eV": {"r²SCAN": 108.25, "HSE06": 108.27, "PBEsol": 107.97}, "shifts": [{"from": "the substrate's own line", "eV": {"r²SCAN": 0.78, "HSE06": 0.81, "PBEsol": 0.76}, "initial-state_part_in_r²SCAN_eV": 0.58, "final-state_part_in_r²SCAN_eV": 0.2}], "in_r²SCAN": {"bader_charge_without_and_with_the_hole_e": [3.24, 3.54], "correction_for_the_hole's_images_already_included_eV": 1.93}}, {"line": "C 1s", "atom": "C6", "which_is": "surface C bonded to 3 H, and to F of the species", "atoms_like_it_with_itself": 1, "bond_lengths_ang": {"H": [1.09, 1.09, 1.09], "species F": [1.39]}, "height_over_the_clean_face's_outermost_heavy_atom_ang": 1.1, "binding_energy_eV": {"r²SCAN": 292.05, "HSE06": 292.08, "PBEsol": 291.92}, "in_r²SCAN": {"bader_charge_without_and_with_the_hole_e": [0.47, -0.47], "correction_for_the_hole's_images_already_included_eV": 2.19}}], "agreement_of_the_functionals": {"shifts_whose_sign_they_agree_on": 4, "shifts_whose_sign_they_disagree_on": 0, "their_mean_span": "0.10 eV, or 8% of the shifts' mean size"}, "clean_face's_top_atoms'_binding_energies_in_r²SCAN_eV": ["C bonded to 3 H and Si, 0.0 Å deep: 289.29", "Si bonded to 3 O and C, 1.7 Å deep: 107.06", "Si bonded to 4 O, 2.8 Å deep: 107.51", "C bonded to 3 H and Si, 0.5 Å deep: 289.20", "Si bonded to 3 O and C, 2.2 Å deep: 107.03"], "structure": {"about": "In Å, with z along the outward normal. The atoms with lines are numbered, and the rest of the species and the slab's nearest atoms follow.", "cell_ang": [[12.857, 0.0, 0.0], [-2.052, 12.692, 0.0], [0.0, 0.0, 21.0]], "atoms": ["F1 0.00 0.00 0.00", "Cl2 0.09 -1.83 1.75", "F3 -4.27 0.31 2.00", "F4 0.13 -3.07 2.83", "Si5 -0.07 -0.54 -1.51", "C6 -2.95 -0.12 1.94", "H -2.93 -1.13 1.55", "H -2.53 -0.08 2.95", "H -2.40 0.55 1.27", "O 0.53 0.61 -2.45", "O -1.59 -0.89 -1.86", "O 0.84 -1.86 -1.56", "H -4.24 2.46 1.01", "H -5.65 -1.80 1.52", "H 2.64 0.01 0.92", "H -1.88 -4.89 1.52", "Si 0.68 -3.43 -1.97", "Si -3.07 -0.22 -1.94", "Si 1.29 2.05 -2.44", "H 2.80 -2.32 0.42", "H -0.85 2.83 0.78", "O -4.03 -1.01 -0.92", "C -5.48 -2.62 0.82", "O -2.91 1.32 -1.49", "C -3.93 3.27 0.34", "H 0.86 3.19 1.07", "O 2.49 2.06 -1.36", "H -4.56 -3.12 1.10", "O -0.29 -4.16 -0.92", "O 0.03 -3.56 -3.44"]}, "run_times": ["the ground state of a slab in VASP, in PBEsol and then r²SCAN and then HSE06, with its answer to a field (132 atoms): 2,321 s on 16 vCPUs (AMD EPYC).", "a core hole of a slab in VASP, in PBEsol and then r²SCAN and then HSE06, 6 runs (132 atoms): 687 to 1,696 s each on 16 vCPUs (AMD EPYC, Intel Xeon).", "a core hole of a slab in VASP, in r²SCAN and then HSE06 (132 atoms): 1,036 s on 16 vCPUs (Intel Xeon)."]}